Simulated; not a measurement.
{"formula": "CaCoZn", "space_group": "Cm", "property": "magnetic ground state among collinear orders", "method": {"name": "r²SCAN", "program": "dft", "known_error": "On metals of V to Ni other than oxides and halides in our tests, it told rightly whether a magnet has a net moment or is an antiferromagnet in 82 of 96, made strong magnets' net moments 14% too large on average, and gave moments to 13 of 22 that have no magnetic order. Its competing phases and elements may have used any of our builds. Put on one zero, their energies agreed within 0.13 meV per atom in nine of ten, but about one magnetic run in fifty ended in another state."}, "notes": ["The moments are spins alone, and a site's is that within a sphere whose radius is about 0.4 of its atom's shortest bond.", "A label such as Ca1 counts that element's sites, in the structure's order.", "The polarisation is averaged over about 0.1 eV.", "Moments that are too large can reverse the polarisation's sign, as they do in iron.", "r²SCAN puts the magnetic metals Cr, Fe and Co too low in energy beside many of their compounds, so one that has been made can seem unstable, most of all where that element is among its competing phases.", "In our tests r²SCAN made most magnetic metals' net moments too large, a few by over half. A weak moment can be several times too large, and even a large one may not be real."], "caution": "Some of these results are doubtful; see the notes after them.", "structure": {"cell": {"a": 10.472, "b": 4.062, "c": 5.317, "beta": 93.87}, "sites": [["Ca", "2a", 0, 0, 0], ["Ca", "2a", 0.4301, 0, 0.5036], ["Co", "2a", 0.1619, 0, 0.5358], ["Co", "2a", 0.6999, 0, 0.7435], ["Zn", "2a", 0.2732, 0, 0.9855], ["Zn", "2a", 0.7069, 0, 0.2612]], "relaxed_in": "r²SCAN", "starting_structure": "a calculated one from the Alexandria database"}, "values": {"magnetic_order": "ferromagnetic", "kind_of_order_is_decided_in_this_method": true, "net_moment_μB_per_formula_unit": 1.36, "magnetisation_T": 0.28, "site_moments_μB": {"Ca1": -0.05, "Ca2": -0.07, "Co1": 1.66, "Co2": 1.74, "Zn2": -0.04}, "spin_polarisation_at_fermi_level_percent": 32, "list_of_orders": [{"order": "parallel spins", "energy_meV_per_magnetic_atom": 0}, {"order": "spins opposed in none of the Co1–Co2 pairs at 2.33 Å, all at 4.72 Å and none at 5.03 Å", "energy_meV_per_magnetic_atom": 7.7}, {"order": "spins opposed in none of the Co1–Co2 pairs at 2.33 Å, none at 4.72 Å and all at 5.03 Å", "energy_meV_per_magnetic_atom": 9.2}, {"order": "spins opposed in none of the Co1–Co2 pairs at 2.33 Å, half at 4.72 Å and all at 5.03 Å", "energy_meV_per_magnetic_atom": 10.5}, {"order": "spins opposed in all of the Co1–Co2 pairs at 2.33 Å, none at 4.72 Å and all at 5.03 Å (1.0 to 1.6 μB on Co)", "energy_meV_per_magnetic_atom": 254}]}, "ground_state": {"method": "r²SCAN", "program": "dft", "energy_above_hull_meV_per_atom": 117}, "notes_on_the_results": {"notes": ["By their coarse meshes of k-points, the list's energies can be several meV off.", "This is the lowest state found from 14 collinear starts. The list's distances and energies, per Co, are from rougher runs with fewer k-points, on the structure relaxed from parallel spins. With the two compared states relaxed and with the full k-points, the best other state lies 4.2 meV per Co higher. The list leaves out further states, from +14.6 up."]}}